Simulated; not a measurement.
{"formula": "Ti5Co4Au", "space_group": "P4/mmm", "property": "plasma frequency and Fermi velocity", "method": {"name": "r²SCAN", "program": "The DFT code and BoltzTraP2 26.3.1", "known_error": "In our tests on 28 metals, its plasma frequencies missed the measured ones by 13% in the median and were mostly too high, most of all in the magnets Fe and FeSn, at 1.7 and 2.6 times the measured."}, "notes": ["BoltzTraP2 interpolated the bands from 952 irreducible k-points. The sums over the Fermi surface are at 300 K, without spin–orbit coupling. The plasma frequency is Drude's, unscreened. All electrons are taken to have one mean free path λ, which isn't calculated. Correlations that make electrons heavier are left out.", "These are the figures of the magnetic order that is given, and can change much with that order.", "The remaining notes are on the crystal's structure and ground state.", "r²SCAN puts the magnetic metals Cr, Fe and Co too low in energy beside many of their compounds, so one that has been made can seem unstable, most of all where that element is among its competing phases.", "r²SCAN can give a metal moments that are too large, or that the real one lacks, and can choose the wrong order."], "caution": "The crystal's structure or ground state is in some doubt; see the notes after the results.", "values": {"plasma_frequency_eV": 3.59, "rms_fermi_velocity_1e5_m_per_s": 3.28, "resistivity_times_mean_free_path_1e-16_ohm_m2": 13.7, "lowest_plasma_frequency_eV": 2.82, "highest_plasma_frequency_eV": 3.92, "resistivity_times_mean_free_path_along_best_axis_1e-16_ohm_m2": 11.2, "resistivity_times_mean_free_path_along_worst_axis_1e-16_ohm_m2": 24.3, "spin_polarisation_of_current_percent": 50}, "structure": {"cell": {"a": 2.972, "c": 15.915}, "sites": [["Ti", "1a", 0, 0, 0], ["Ti", "2g", 0, 0, 0.1887], ["Ti", "2g", 0, 0, 0.3782], ["Co", "2h", 0.5, 0.5, 0.0938], ["Co", "2h", 0.5, 0.5, 0.2804], ["Au", "1d", 0.5, 0.5, 0.5]], "relaxed_in": "r²SCAN", "starting_structure": "a guess, made by putting other elements into a known structure and scaling its cell"}, "ground_state": {"method": "r²SCAN", "program": "dft", "energy_above_hull_meV_per_atom": 34, "magnetic_order": "ferromagnetic", "kind_of_order_is_decided_in_this_method": false}, "notes_on_the_results": {"notes": ["The plasma frequency is 3.92 eV in the ab plane and 2.82 along c, with a root mean square of 3.59.", "The resistivity times λ is 11.2 × 10⁻¹⁶ Ω m² in the ab plane and 24.3 along c, with a harmonic mean of 13.7.", "The mean plasma frequency is 3.12 eV for the majority spin and 1.79 eV for the minority spin, which add in squares. In these sums the two spins have 0.48 and 0.17 states per eV and atom, with root-mean-square velocities of 3.31 and 3.20 × 10⁵ m/s. With one relaxation time, the current's spin polarisation is 50%, in favour of the majority spin.", "The remaining notes are on the crystal's structure and ground state.", "The magnetic order is undecided, since the lowest states are too close to rank with confidence."]}, "run_times": {"this_property": ["r²SCAN single point with band energies, 8 runs (10 atoms, 676 k-points, spin-polarised): from 16 s (bands at 63 k-points) to 37 s (bands at 320 k-points) on 16 vCPUs, summing to 3.7 min.", "BoltzTraP2, band interpolation and Boltzmann transport, 4 runs (10 atoms): from 7 s (18 bands, 63 irreducible k-points) to 19 s (18 bands, 952 irreducible k-points) on 4 vCPUs (AMD EPYC), summing to 42 s.", "Together these used 62 vCPU-minutes."]}}